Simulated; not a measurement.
{"formula": "Pt2AlSn", "space_group": "P2_1/m", "property": "orbital make-up of the electronic states", "method": {"name": "r²SCAN, with Löwdin's projections of the states", "program": "our DFT code", "known_error": "In our tests on 61 crystals, our DFT code and VASP agreed within 0.05 eV on a centre and 1 point on a share nine times in ten, but another choice of orbitals often changes a share by 10 to 60% of itself, and typically moves a centre by 0.1 eV, or by 0.3 for an early metal's d and 0.7 for a metal's p."}, "notes": ["Our DFT code projects the states on free atoms' orbitals, made orthogonal by Löwdin's method, and our own script averages over energy, so counts and shares are approximate.", "A shell's centre is the mean energy of the middle 80% of its filled states, over all its element's atoms, and its marks are the means around their 10% and 90% points. Its count includes its share of the bonds, so a formally empty shell has one too.", "Energies are from the Fermi level, and states are counted down to −12 eV, or −17 for Al 3p, Sn 5s and Sn 5p. A shell may have gaps between its marks, so its centre is a mean and needn't be a level. Weight in a distant band can pull a mark far out, and the centre too.", "Densities of states are of both spins, and are converged to about 5%, except beside narrow peaks and in dips. Those at the Fermi level are averaged over about 0.1 eV, so beside a steep edge they take in its tail.", "The rest of the states lies in shells that aren't named, such as most elements' outer s, or in no orbital, as between the atoms. Most metals' empty p shells aren't projected on, so their neighbours' counts and shares take in part of that weight.", "These states are calculated without spin–orbit coupling, which would split Pt 5d and Sn 5p."], "structure": {"cell": {"a": 4.013, "b": 5.481, "c": 6.61, "beta": 97.31}, "sites": [["Pt", "4f", 0.1953, 0.0018, 0.2152], ["Al", "2e", 0.6643, 0.25, 0.0872], ["Sn", "2e", 0.2657, 0.25, 0.5823]], "relaxed_in": "r²SCAN", "starting_structure": "a calculated one from the Alexandria database"}, "values": {"filled_shells": {"Pt 5d": {"electrons_per_atom": 9.0, "centre_eV": -3.93, "lower_mark_eV": -6.0, "upper_mark_eV": -2.1}, "Al 3p": {"electrons_per_atom": 2.0, "centre_eV": -4.3, "lower_mark_eV": -8.3, "upper_mark_eV": -0.8}, "Sn 5s": {"electrons_per_atom": 1.5, "centre_eV": -7.61, "lower_mark_eV": -10.2, "upper_mark_eV": -2.0}, "Sn 5p": {"electrons_per_atom": 2.5, "centre_eV": -3.89, "lower_mark_eV": -7.6, "upper_mark_eV": -0.6}}, "states_at_the_fermi_level_per_eV_per_atom": 0.31, "mean_states_per_eV_per_atom_in_ranges_from_the_fermi_level": {"−1.5 to 0 eV": 0.32, "−0.3 to 0 eV": 0.33, "0 to 0.3 eV": 0.29, "0 to 1.5 eV": 0.32}, "shares_at_the_fermi_level_percent": {"Sn 5p": 31, "Pt 5d": 29, "Al 3p": 21, "Sn 5s": 5, "the rest": 14}, "states_at_the_fermi_level_per_eV_per_atom_of_its_element": {"Pt 5d": 0.18, "Al 3p": 0.26, "Sn 5s": 0.066, "Sn 5p": 0.38}}, "ground_state": {"method": "r²SCAN", "program": "our DFT code", "energy_above_hull_meV_per_atom": 76, "magnetic_order": "none"}, "notes_on_the_results": {"notes": ["Within 1.5 eV of the Fermi level the density of states, per eV and atom and averaged over about 0.1 eV, is highest (0.39) at the lower end of that range. Within 1.5 eV of the Fermi level it is lowest (0.28) at the upper end of that range."]}, "run_times": {"this_property": ["Our DFT code, r²SCAN single point with density of states (8 atoms, 378 k-points, 2,040-point k-mesh for the density of states): 29 s on 16 vCPUs (AMD EPYC)."]}}